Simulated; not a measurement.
{"material": "amorphous SiO₂/largely crystalline HfO₂ with an oxide layer of 75% Y and 25% Lu", "family": "dipole layers between amorphous silica and largely crystalline hafnia", "design": {"dopant": "Y", "codopant": "Lu", "share": 25}, "added_cations_1e14_per_cm2": {"Lu": 1.81, "Y": 5.44}, "method": "Learned potentials made this structure. NEP89 quenched the two films, and PET-MAD relaxed them, and then, with every mass set to 25 u, melted the middle of the stack at 5000 K, held it at 3200 K for 4.5 ps, cooled it to 1400 K in 9 ps and then to 100 K, and relaxed it. r²SCAN at 500 eV (PAW, Γ point, dipole correction) then relaxed it for up to 12 steps, towards 0.12 eV/Å. Atoms tagged 0 stayed where the potentials put them, and those tagged 2 moved as one body. The undoped stacks' and crystalline oxides' values were calculated beforehand in the DFT code, with the same PAW files. A threshold shift is the vacuum step of a blank, which is the same stack with a layer of HfO₂, less this stack's.", "check_against_measurements": "This method missed its check: for six elements, differences between mean shifts were 0.32 V off, where 0.25 was allowed and predicting no change gives 0.44. That supports a large change's direction, and not its size. The other quantities are unchecked. No measured shift was compared for Lu. Measured with Y alone, in other stacks: −0.14 V for 0.1 nm of its oxide, and −0.22 V for 0.7 nm (Zheng et al., IEEE Transactions on Electron Devices, 2022).", "limits": "There is no silicon channel, gate metal or fixed charge, and the layer was put at the interface by hand. The potentials have no explicit long-range electrostatics. PET-MAD's energies favour large dipoles more than r²SCAN's do, so it probably exaggerates differences between layers. The slab's free faces can set its gap. The melt's height is fixed by an assumed volume for each oxide, which the added thickness mostly repeats.", "note": "This is one small glass. Its step scatters from glass to glass by 0.6 to 1.2 V, depending on the layer, so only the mean of many is a prediction. A state's shares are as the DFT code divides it among the atoms, and another division would give other shares.", "zero_of_the_shifts": "The blank only adds HfO₂ to HfO₂, which should shift nothing, yet its vacuum step lies 0.26 ± 0.05 V from that of the stack with no layer, for an unknown cause. So the zero of these shifts is unsure by about that much, and those from the blank were mostly more negative than the measured ones.", "threshold_shift_of_all_cells_V": {"mean": -0.288, "standard_error": 0.077, "cells": 128, "mean_from_the_stack_with_no_layer": -0.024}, "r2SCAN": {"vacuum_step_hafnia_less_silica_eV": 0.172, "slab_gap_eV": 3.929, "highest_filled_state_shares": {"Si": 0.0, "O": 0.96, "Hf": 0.03, "Lu": 0.0, "Y": 0.01}, "lowest_empty_state_shares": {"Si": 0.02, "O": 0.52, "Hf": 0.26, "Lu": 0.09, "Y": 0.12}, "threshold_shift_V": -0.569, "largest_force_left_eV_per_angstrom": 0.063, "dopants": {"Lu": {"effective_coordination_number": 5.47, "oxygen_bond_angstrom": 2.222, "share_of_its_oxygens_on_Si": 0.42, "share_of_its_oxygens_on_Hf": 0.75}, "Y": {"effective_coordination_number": 5.69, "oxygen_bond_angstrom": 2.273, "share_of_its_oxygens_on_Si": 0.5, "share_of_its_oxygens_on_Hf": 0.6}}, "Si_O_Si_bridges": 40, "oxygens_on_one_Si": 16, "O_O_bonds": 0}, "structure_from_the_learned_potentials": {"cell_angstrom": [10.5, 10.5, 30.0], "elements": "Si O O Si Si Si Si O O Si Si O Si O O O O O O Si O O Si O O O O Si O Si O Si O O O O O O Si O O O Si O Si O Si Si O Si O Si Si O O Si O O O O O O O Si O Si O O O O O O O O O O Hf O O O O O O Hf Hf O Hf Hf Hf Hf O Hf O O Hf Hf Hf O O O O O O Hf Hf O O O O O O O Hf O O Hf O O O O O Hf O Hf O O O O O O O Hf O Hf O Hf Hf O O O Hf O Hf Hf O O O O Lu Y Y Y Y O Y O Y Lu O O O O O O", "tags": "11100111110010101000110110011010100010101011100001110010100110110111010111121121121111111211121121112122112111212211122121112212122112112111221111111111111111111111", "positions_angstrom": [[9.819, 0.847, 13.665], [4.379, 4.706, 10.474], [4.148, 7.326, 10.326], [3.596, 3.694, 6.589], [5.059, 10.08, 8.409], [7.888, 4.698, 11.978], [3.517, 5.978, 10.923], [7.937, 0.718, 11.496], [10.05, 2.366, 13.166], [4.169, 1.494, 14.486], [6.963, 6.134, 8.177], [6.933, 4.547, 8.467], [9.098, 10.193, 11.074], [4.485, 0.013, 5.199], [7.611, 5.782, 15.34], [4.47, 0.942, 7.713], [4.471, 1.664, 12.848], [0.477, 1.61, 7.856], [4.698, 9.013, 7.261], [1.615, 8.083, 7.048], [3.521, 6.025, 12.528], [10.203, 5.806, 9.326], [4.222, 6.594, 6.542], [0.37, 4.217, 11.433], [8.29, 3.948, 10.562], [10.227, 4.294, 7.198], [6.672, 10.283, 8.576], [4.577, 8.678, 11.094], [2.167, 0.605, 12.079], [5.058, 1.201, 6.196], [9.13, 4.798, 13.106], [3.952, 9.093, 5.798], [9.939, 0.008, 9.709], [4.401, 7.62, 5.261], [2.312, 8.982, 5.839], [0.42, 6.954, 6.976], [5.187, 7.312, 18.362], [8.428, 6.353, 7.474], [4.425, 3.324, 9.642], [5.656, 6.439, 7.284], [10.08, 10.229, 12.465], [4.059, 3.789, 8.137], [3.056, 1.883, 11.862], [3.485, 2.198, 10.333], [7.339, 3.308, 9.401], [4.502, 2.638, 5.745], [7.608, 0.792, 7.677], [0.862, 3.185, 7.673], [8.03, 2.126, 8.548], [7.356, 7.627, 10.917], [0.399, 0.429, 14.806], [0.836, 4.928, 10.086], [9.959, 5.845, 7.715], [2.048, 3.235, 6.573], [8.623, 8.622, 10.96], [10.395, 0.1, 8.11], [6.941, 7.147, 9.438], [1.39, 3.783, 9.1], [3.802, 5.15, 5.941], [4.494, 9.803, 9.913], [3.792, 8.821, 12.512], [8.996, 0.065, 7.248], [0.059, 5.723, 19.814], [6.37, 4.707, 15.25], [0.916, 9.347, 7.849], [0.026, 3.905, 12.963], [5.912, 2.703, 9.884], [7.563, 6.278, 11.794], [6.688, 1.162, 6.361], [2.001, 5.969, 10.411], [2.917, 7.122, 7.457], [6.762, 3.762, 12.55], [3.077, 3.018, 18.146], [3.424, 5.278, 19.882], [9.101, 2.811, 20.076], [6.711, 0.258, 24.801], [1.261, 4.552, 18.539], [0.428, 2.923, 17.672], [8.641, 6.034, 23.161], [3.194, 0.436, 17.794], [8.304, 2.749, 17.666], [9.905, 3.994, 22.42], [2.921, 0.587, 14.856], [9.441, 7.154, 18.851], [3.177, 4.534, 13.922], [2.531, 8.352, 17.953], [4.421, 1.569, 19.003], [5.039, 6.771, 20.34], [0.112, 2.408, 21.457], [5.239, 5.834, 23.671], [9.021, 7.488, 20.968], [5.58, 2.312, 21.933], [5.753, 5.202, 16.728], [3.552, 9.426, 23.629], [7.004, 9.92, 19.845], [10.322, 5.935, 21.859], [7.578, 7.612, 22.455], [3.99, 2.545, 20.681], [0.907, 4.537, 14.181], [5.752, 0.051, 18.318], [6.624, 4.836, 24.645], [2.717, 5.465, 17.402], [0.344, 7.535, 22.925], [5.471, 9.877, 23.611], [9.651, 1.386, 18.607], [6.291, 8.403, 20.944], [7.385, 2.701, 22.711], [6.181, 6.089, 21.912], [2.892, 6.159, 14.974], [3.273, 0.038, 20.474], [1.963, 2.497, 22.546], [8.848, 10.44, 20.158], [2.716, 0.569, 22.373], [6.037, 7.905, 23.781], [3.682, 2.925, 15.153], [6.923, 6.974, 17.164], [5.853, 4.881, 19.58], [6.357, 0.29, 21.994], [4.597, 4.121, 22.648], [8.135, 5.625, 18.468], [3.485, 6.566, 24.173], [2.878, 4.118, 21.53], [3.574, 7.621, 21.339], [1.995, 7.164, 16.423], [8.52, 9.292, 23.072], [9.864, 0.826, 22.516], [2.501, 3.24, 12.539], [8.876, 2.421, 24.75], [7.663, 8.303, 18.719], [1.812, 5.66, 22.138], [4.432, 1.312, 23.197], [1.809, 9.883, 19.134], [1.344, 3.556, 20.287], [8.153, 0.95, 23.632], [0.422, 8.614, 19.821], [10.118, 9.373, 21.704], [8.278, 4.077, 23.846], [5.9, 8.04, 15.778], [0.718, 0.886, 20.122], [6.419, 1.956, 20.065], [2.435, 7.693, 22.929], [1.43, 9.624, 22.677], [7.44, 3.659, 19.149], [4.413, 4.584, 18.14], [8.872, 7.686, 16.689], [0.519, 7.955, 15.125], [8.458, 0.217, 17.43], [6.118, 8.439, 11.618], [4.562, 7.381, 14.134], [4.457, 9.142, 17.08], [6.926, 1.512, 16.557], [6.812, 1.722, 13.062], [9.734, 6.084, 15.262], [5.195, 5.188, 14.237], [1.921, 1.724, 16.556], [0.302, 6.111, 17.261], [1.943, 9.602, 13.618], [9.67, 9.62, 16.122], [5.603, 2.841, 17.873], [0.559, 0.097, 17.564], [8.396, 0.662, 14.445], [6.818, 3.179, 15.115], [3.217, 8.556, 15.334], [5.532, 0.802, 14.981]]}, "structure_after_r2SCAN": {"cell_angstrom": [10.5, 10.5, 30.0], "elements": "Si O O Si Si Si Si O O Si Si O Si O O O O O O Si O O Si O O O O Si O Si O Si O O O O O O Si O O O Si O Si O Si Si O Si O Si Si O O Si O O O O O O O Si O Si O O O O O O O O O O Hf O O O O O O Hf Hf O Hf Hf Hf Hf O Hf O O Hf Hf Hf O O O O O O Hf Hf O O O O O O O Hf O O Hf O O O O O Hf O Hf O O O O O O O Hf O Hf O Hf Hf O O O Hf O Hf Hf O O O O Lu Y Y Y Y O Y O Y Lu O O O O O O", "tags": "11100111110010101000110110011010100010101011100001110010100110110111010111121121121111111211121121112122112111212211122121112212122112112111221111111111111111111111", "positions_angstrom": [[9.821, 0.848, 13.565], [4.381, 4.672, 10.484], [4.255, 7.295, 10.302], [3.596, 3.694, 6.589], [5.059, 10.08, 8.409], [7.919, 4.667, 11.946], [3.528, 5.978, 10.849], [7.942, 0.688, 11.423], [10.104, 2.325, 12.979], [4.138, 1.454, 14.361], [6.963, 6.134, 8.177], [6.933, 4.547, 8.467], [9.109, 10.163, 11.036], [4.485, 0.013, 5.199], [7.529, 5.739, 15.204], [4.47, 0.942, 7.713], [4.416, 1.668, 12.727], [0.477, 1.61, 7.856], [4.698, 9.013, 7.261], [1.615, 8.083, 7.048], [3.386, 6.007, 12.446], [10.196, 5.83, 9.316], [4.222, 6.594, 6.542], [0.423, 4.428, 11.449], [8.339, 3.919, 10.53], [10.227, 4.294, 7.198], [6.672, 10.283, 8.576], [4.632, 8.659, 11.073], [2.145, 0.518, 11.953], [5.058, 1.201, 6.196], [9.132, 4.699, 13.094], [3.952, 9.093, 5.798], [9.967, 0.002, 9.697], [4.401, 7.62, 5.261], [2.312, 8.982, 5.839], [0.42, 6.954, 6.976], [5.078, 7.224, 18.223], [8.428, 6.353, 7.474], [4.422, 3.303, 9.633], [5.656, 6.439, 7.284], [10.078, 10.182, 12.414], [4.059, 3.789, 8.137], [2.987, 1.833, 11.777], [3.445, 2.183, 10.263], [7.339, 3.304, 9.397], [4.502, 2.638, 5.745], [7.608, 0.792, 7.677], [0.862, 3.185, 7.673], [8.03, 2.126, 8.548], [7.398, 7.604, 10.905], [0.388, 0.428, 14.714], [0.872, 4.988, 10.037], [9.959, 5.845, 7.715], [2.048, 3.235, 6.573], [8.669, 8.586, 10.912], [10.395, 0.1, 8.11], [6.948, 7.139, 9.434], [1.39, 3.783, 9.1], [3.802, 5.15, 5.941], [4.507, 9.794, 9.908], [3.816, 8.799, 12.46], [8.996, 0.065, 7.248], [-0.047, 5.645, 19.67], [6.301, 4.655, 15.113], [0.916, 9.347, 7.849], [0.078, 3.875, 12.912], [5.911, 2.686, 9.872], [7.642, 6.261, 11.774], [6.688, 1.162, 6.361], [2.066, 6.034, 10.199], [2.917, 7.122, 7.457], [6.746, 3.755, 12.453], [2.988, 2.944, 18.004], [3.32, 5.171, 19.747], [8.978, 2.732, 19.928], [6.589, 0.164, 24.651], [1.164, 4.472, 18.412], [0.342, 2.838, 17.532], [8.519, 5.94, 23.011], [3.088, 0.357, 17.66], [8.219, 2.679, 17.51], [9.783, 3.9, 22.269], [2.903, 0.535, 14.728], [9.351, 7.095, 18.723], [3.131, 4.485, 13.835], [2.424, 8.271, 17.828], [4.318, 1.509, 18.854], [4.929, 6.686, 20.204], [-0.007, 2.32, 21.318], [5.117, 5.741, 23.52], [8.906, 7.392, 20.823], [5.45, 2.227, 21.789], [5.653, 5.14, 16.573], [3.429, 9.332, 23.479], [6.883, 9.862, 19.719], [10.202, 5.841, 21.721], [7.456, 7.519, 22.304], [3.853, 2.428, 20.547], [0.898, 4.461, 14.189], [5.653, -0.017, 18.16], [6.501, 4.742, 24.494], [2.615, 5.394, 17.284], [0.221, 7.441, 22.774], [5.349, 9.783, 23.46], [9.557, 1.319, 18.455], [6.179, 8.314, 20.791], [7.263, 2.607, 22.561], [6.057, 5.995, 21.763], [2.896, 6.089, 14.91], [3.159, -0.072, 20.328], [1.841, 2.404, 22.395], [8.725, 10.355, 20.022], [2.593, 0.475, 22.223], [5.915, 7.811, 23.631], [3.671, 2.878, 15.047], [6.837, 6.916, 17.052], [5.755, 4.804, 19.434], [6.234, 0.196, 21.843], [4.475, 4.027, 22.497], [8.037, 5.549, 18.303], [3.362, 6.472, 24.022], [2.754, 4.028, 21.387], [3.449, 7.52, 21.186], [1.904, 7.088, 16.305], [8.398, 9.198, 22.922], [9.742, 0.732, 22.366], [2.364, 3.154, 12.485], [8.754, 2.328, 24.6], [7.553, 8.232, 18.58], [1.69, 5.566, 21.988], [4.309, 1.218, 23.047], [1.7, 9.809, 18.99], [1.224, 3.463, 20.139], [8.031, 0.856, 23.481], [0.289, 8.543, 19.649], [9.994, 9.283, 21.569], [8.155, 3.983, 23.696], [5.824, 8.003, 15.677], [0.602, 0.814, 19.961], [6.298, 1.854, 19.916], [2.312, 7.599, 22.778], [1.308, 9.53, 22.527], [7.341, 3.591, 18.98], [4.316, 4.516, 17.992], [8.794, 7.641, 16.563], [0.444, 7.9, 14.984], [8.371, 0.145, 17.283], [6.172, 8.434, 11.601], [4.508, 7.334, 14.056], [4.357, 9.058, 16.983], [6.831, 1.438, 16.436], [6.783, 1.704, 12.961], [9.65, 6.035, 15.158], [5.149, 5.136, 14.071], [1.837, 1.649, 16.41], [0.215, 6.051, 17.132], [1.896, 9.54, 13.518], [9.594, 9.572, 15.974], [5.518, 2.778, 17.729], [0.467, 0.025, 17.416], [8.39, 0.677, 14.325], [6.747, 3.126, 14.992], [3.124, 8.499, 15.221], [5.507, 0.745, 14.799]]}, "run_times": ["melt and quench of 2 cells with the learned potential PET-MAD, 64 runs (164 atoms): 2,551 to 5,134 s each on 4 vCPUs (AMD EPYC, Intel Xeon).", "r²SCAN relaxation, 128 runs (164 atoms): 140 to 786 s each on 16 vCPUs (AMD EPYC, Intel Xeon).", "HSE06 single point, 4 runs (164 atoms): 558 to 772 s each on 16 vCPUs (AMD EPYC)."]}